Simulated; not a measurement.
{"formula": "TlCdFeCl5", "space_group": "C2/c", "property": "effective masses", "method": {"name": "r²SCAN+U+rVV10 without spin–orbit coupling or phonons, as the bare bands' conductivity masses, averaged over each edge's carriers at 300 K", "program": "The DFT code and BoltzTraP2 26.3.1"}, "notes": ["A carrier's mass is the harmonic mean over directions.", "The distance to the next band is the least at one k-point, among the states within 0.1 eV of the edge.", "Spin–orbit coupling splits a degenerate valence top, and can make the holes' density-of-states mass lighter.", "The moments are held in their order, which a real crystal may have lost at 300 K. Another order, even of nearly the same energy, can halve or double a heavy mass.", "Values are capped at 50 mₑ. A heavier mass is only rough, and the interpolation's noise can make it far too light.", "These masses can depend strongly on the U, and with the same U two codes differed by a quarter in one of our tests. Real carriers in such a crystal may hop as small polarons, which are left out.", "The remaining notes are on the crystal's structure and ground state.", "In our tests on five chlorides and bromides, the gap in r²SCAN with a U was up to 1.5 eV too narrow.", "r²SCAN+U+rVV10 can choose the wrong magnetic order, or give one to a crystal that really has none."], "caution": "Some of these results are doubtful; see the notes after them.", "structure": {"cell": {"a": 8.58, "b": 11.717, "c": 9.231, "beta": 111}, "sites": [["Tl", "4e", 0, 0.3484, 0.25], ["Cd", "4a", 0, 0, 0], ["Fe", "4e", 0, 0.6815, 0.25], ["Cl", "4e", 0, 0.0841, 0.25], ["Cl", "8f", 0.1178, 0.205, 0.6105], ["Cl", "8f", 0.1832, 0.4266, 0.9513]], "relaxed_in": "r²SCAN+U+rVV10 (U = 2.5 eV on Fe)", "starting_structure": "a calculated one from the Alexandria database"}, "values": {"electron_mass_mₑ": 43, "electron_masses_by_direction_mₑ": {"normal to the ab plane": 23, "along a": 48, "along b": "over 50"}, "electron_density_of_states_mass_mₑ": 17, "effective_density_of_conduction_states_at_300_K_per_cm3": 1.8e+21, "distance_to_the_next_conduction_band_of_its_spin_eV": 0.0, "hole_mass_mₑ": 24, "hole_masses_by_direction_mₑ": {"at 6° from c": 17, "along b": 18, "at 6° from the normal to the bc plane": "over 50"}, "hole_density_of_states_mass_mₑ": 13, "effective_density_of_valence_states_at_300_K_per_cm3": 1.2e+21, "distance_to_the_next_valence_band_of_its_spin_eV": 0.0}, "ground_state": {"method": "r²SCAN+U+rVV10", "program": "dft", "energy_above_hull_meV_per_atom": 59, "magnetic_order": "antiferromagnetic", "kind_of_order_is_decided_in_this_method": false}, "notes_on_the_results": {"notes": ["Electrons: 22.6 mₑ normal to the ab plane, 47.6 along a and 240 along b, with a harmonic mean of 43.2. Their density-of-states mass, with all bands and valleys, is 16.9 mₑ. Two bands of one spin meet at the edge, to within 5 meV.", "Holes: 17.2 mₑ at 6° from c, 17.9 along b and 75 at 6° from the normal to the bc plane, with a harmonic mean of 23.6. Their density-of-states mass, with all bands and valleys, is 13.4 mₑ. Two bands of one spin meet at the edge, to within 5 meV.", "The magnetic cell is twice as large as the crystal's primitive cell. That folds the bands, so the next band can be the same one, brought from another wavevector.", "The remaining notes are on the crystal's structure and ground state.", "The magnetic order is undecided, since the lowest states are too close to rank with confidence.", "The gap depends on the order: in r²SCAN+U+rVV10 and on the same k-points, another state, with a net moment of 4.0 μB per formula unit, has a gap that is 0.10 eV narrower."], "on_the_method": {"known_error": "We have no test on magnets or on bands as narrow as its electrons' and holes', whose masses depend strongly on the functional and the U, and whose real carriers often hop as small polarons."}}, "run_times": {"this_property": ["r²SCAN+U+rVV10 single point with band energies, 5 runs (32 atoms, 48 k-points, spin-polarised): from 28 s (bands at 2 k-points) to 6.4 min (bands at 320 k-points) on 16 vCPUs, summing to 18 min.", "BoltzTraP2, band interpolation and Boltzmann transport (32 atoms, 16 bands, 103 irreducible k-points): 3 s on 4 vCPUs (Intel Xeon).", "Together these used 4.9 vCPU-hours."]}}